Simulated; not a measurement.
{"formula": "ZrSnGe", "space_group": "Cmcm", "property": "Bader charges", "method": {"name": "r²SCAN, with Bader's analysis of the density", "program": "our DFT code", "known_error": "In our tests on over 100 crystals, our DFT code's and VASP's mean charges of an element differed by 0.01 e in the median, and by about 0.3 e at most, in perchlorates, where our DFT code's match a calculation with all the electrons."}, "notes": ["A Bader charge is not an oxidation state: in a salt it's usually smaller, and in an alloy it also counts how the atoms share the space.", "Our own script averages the atoms' charges, and gives any maximum of the density on a bond between two like atoms of a non-metal or metalloid to those atoms.", "Electrons between the atoms, as in an electride, count as an atom's unless the density has a maximum there.", "The values leave out spin–orbit coupling.", "The remaining notes are on the crystal's structure and ground state.", "r²SCAN puts grey tin, the reference for Sn, about 0.1 eV per atom too far below white tin, the metal (against the real difference in Mehl et al., arXiv:2010.07168). So a metal's formation energy can be about 0.1 eV too high for each Sn atom, as our fit to measured intermetallics also finds, with a wide scatter. That changes its energy above the hull only where elemental Sn is a competing phase."], "structure": {"cell": {"a": 4.026, "b": 15.438, "c": 3.979}, "sites": [["Zr", "4c", 0, 0.0969, 0.25], ["Sn", "4c", 0, 0.7497, 0.25], ["Ge", "4c", 0, 0.4429, 0.25]], "relaxed_in": "r²SCAN", "starting_structure": "a calculated one from the Alexandria database"}, "values": {"mean_charges_e": {"Zr": 1.39, "Sn": -0.44, "Ge": -0.95}, "mean_basin_volumes_Å3": {"Zr": 15.8, "Sn": 23.6, "Ge": 22.5}}, "ground_state": {"method": "r²SCAN", "program": "our DFT code", "energy_above_hull_meV_per_atom": 99, "magnetic_order": "none"}, "run_times": {"this_property": ["Our DFT code, r²SCAN single point with Bader charges (6 atoms, 672 k-points): 15 s on 4 vCPUs (AMD EPYC)."]}}